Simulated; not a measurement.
{"formula": "Ca10Ge16B6O51", "space_group": "Pba2", "property": "cell", "units": {"volume": "Å³ per atom", "a": "Å", "b": "Å", "c": "Å"}, "notes": ["A calculated cell leaves out zero-point and thermal expansion, unless its method names them.", "The starting structure is a measured one from the Crystallography Open Database, with 166 atoms in the primitive cell.", "A method without structure_from relaxed the crystal itself. Its time sums all of its runs on this crystal, with any search of magnetic orders. A method with structure_from starts from that ground state, whose runs its time leaves out, and so does one with relaxed_again_from, which then relaxes the crystal by its own method. Runs on elements and free atoms, which many crystals share, are mostly left out too. Machines differ, so like runs' times can differ severalfold. K-points are counted before symmetry."], "calculated": {"the local density approximation": [{"method": "LDA", "program": "our DFT code", "values": {"volume": 10.94, "a": 14.92, "b": 26.035, "c": 4.676}, "vCPU_hours": 4.6, "longest_run": "Our DFT code, LDA single point with band energies (166 atoms, 8 k-points, bands at 52 k-points): 7.1 min on 16 vCPUs (Intel Xeon)"}], "GGAs": [{"method": "BLYP", "program": "our DFT code", "values": {"volume": 12.09, "a": 15.444, "b": 26.953, "c": 4.82}, "vCPU_hours": 4.8, "longest_run": "Our DFT code, BLYP single point (166 atoms, 8 k-points, spin-polarised): 4.8 min on 16 vCPUs (Intel Xeon)"}, {"method": "PBE", "program": "our DFT code", "values": {"volume": 11.75, "a": 15.292, "b": 26.684, "c": 4.781}, "vCPU_hours": 6.1, "longest_run": "Our DFT code, PBE single point with band energies (166 atoms, 8 k-points, bands at 23 k-points): 8.0 min on 16 vCPUs (Intel Xeon)"}, {"method": "PBEsol", "program": "our DFT code", "values": {"volume": 11.33, "a": 15.095, "b": 26.34, "c": 4.728}, "vCPU_hours": 5.5, "longest_run": "Our DFT code, PBEsol single point with band energies (166 atoms, 8 k-points, bands at 27 k-points): 7.9 min on 16 vCPUs (Intel Xeon)"}, {"method": "PBEsol", "program": "VASP 6.6.1", "values": {"volume": 11.3, "a": 15.084, "b": 26.324, "c": 4.724}}, {"method": "revPBE", "program": "our DFT code", "values": {"volume": 12.04, "a": 15.419, "b": 26.912, "c": 4.817}, "vCPU_hours": 4.2, "longest_run": "Our DFT code, revPBE single point with band energies (166 atoms, 8 k-points, bands at 27 k-points): 5.0 min on 16 vCPUs (AMD EPYC)"}, {"method": "RPBE", "program": "our DFT code", "values": {"volume": 12.14, "a": 15.462, "b": 26.988, "c": 4.829}, "vCPU_hours": 5.1, "longest_run": "Our DFT code, RPBE single point with band energies (166 atoms, 8 k-points, bands at 23 k-points): 6.5 min on 16 vCPUs (Intel Xeon)"}], "GGAs with dispersion forces": [{"method": "optB86b-vdW", "program": "VASP 6.6.1", "values": {"volume": 11.44, "a": 15.155, "b": 26.436, "c": 4.739}}, {"method": "optB88-vdW", "program": "VASP 6.6.1", "values": {"volume": 11.53, "a": 15.198, "b": 26.517, "c": 4.751}}, {"method": "PBE+D3", "program": "our DFT code", "values": {"volume": 11.5, "a": 15.182, "b": 26.481, "c": 4.747}, "vCPU_hours": 8.0, "longest_run": "Our DFT code, PBE+D3 single point with band energies (166 atoms, 8 k-points, bands at 23 k-points): 9.7 min on 16 vCPUs (Intel Xeon)"}, {"method": "rev-vdW-DF2", "program": "VASP 6.6.1", "values": {"volume": 11.48, "a": 15.173, "b": 26.469, "c": 4.744}}, {"method": "revPBE+D3", "program": "our DFT code", "values": {"volume": 11.53, "a": 15.202, "b": 26.507, "c": 4.748}, "vCPU_hours": 6.7, "longest_run": "Our DFT code, revPBE+D3 relaxation (166 atoms, 8 k-points, 7 steps): 9.0 min on 16 vCPUs (Intel Xeon)"}, {"method": "rVV10", "program": "VASP 6.6.1", "values": {"volume": 11.76, "a": 15.3, "b": 26.679, "c": 4.781}}, {"method": "vdW-DF-cx", "program": "VASP 6.6.1", "values": {"volume": 11.36, "a": 15.117, "b": 26.371, "c": 4.729}}, {"method": "vdW-DF3-opt2", "program": "VASP 6.6.1", "values": {"volume": 11.42, "a": 15.147, "b": 26.424, "c": 4.737}}], "meta-GGAs": [{"method": "LAK", "program": "VASP 6.6.1", "values": {"volume": 11.57, "a": 15.23, "b": 26.56, "c": 4.749}}, {"method": "MS2", "program": "VASP 6.6.1", "values": {"volume": 11.34, "a": 15.103, "b": 26.356, "c": 4.729}}, {"method": "r²SCAN", "program": "our DFT code", "values": {"volume": 11.35, "a": 15.12, "b": 26.385, "c": 4.721}, "vCPU_hours": 5.2, "longest_run": "Our DFT code, r²SCAN single point with band energies (166 atoms, 8 k-points, bands at 23 k-points): 4.5 min on 16 vCPUs (AMD EPYC)"}, {"method": "r²SCAN+D3", "program": "our DFT code", "values": {"volume": 11.23, "a": 15.069, "b": 26.293, "c": 4.707}, "vCPU_hours": 7.5, "longest_run": "Our DFT code, r²SCAN+D3 single point with band energies (166 atoms, 8 k-points, bands at 52 k-points): 9.4 min on 16 vCPUs (Intel Xeon)"}, {"method": "r²SCAN+D4", "program": "our DFT code", "values": {"volume": 11.25, "a": 15.078, "b": 26.31, "c": 4.709}, "vCPU_hours": 6.4, "longest_run": "Our DFT code, r²SCAN+D4 single point with band energies (166 atoms, 8 k-points, bands at 27 k-points): 10 min on 16 vCPUs (Intel Xeon)"}, {"method": "r²SCAN+rVV10", "program": "our DFT code", "values": {"volume": 11.23, "a": 15.069, "b": 26.29, "c": 4.706}, "vCPU_hours": 5.7, "longest_run": "Our DFT code, r²SCAN+rVV10 single point with band energies (166 atoms, 8 k-points, bands at 52 k-points): 8.8 min on 16 vCPUs (AMD EPYC)"}], "hybrid functionals": [{"method": "B3LYP", "program": "our DFT code", "values": {"volume": 11.66, "a": 15.265, "b": 26.641, "c": 4.762}, "vCPU_hours": 18, "longest_run": "Our DFT code, B3LYP relaxation (166 atoms, 3 k-points, 7 steps): 11 min on 32 vCPUs (Intel Xeon)"}, {"method": "HSE06", "program": "our DFT code", "values": {"volume": 11.38, "a": 15.129, "b": 26.404, "c": 4.727}, "vCPU_hours": 18, "longest_run": "Our DFT code, r²SCAN single point with band energies (166 atoms, 8 k-points, bands at 27 k-points): 13 min on 16 vCPUs (Intel Xeon)"}, {"method": "HSE06+D3", "program": "our DFT code", "values": {"volume": 11.11, "a": 15.009, "b": 26.188, "c": 4.692}, "vCPU_hours": 14, "longest_run": "Our DFT code, r²SCAN+rVV10 single point with band energies (166 atoms, 8 k-points, bands at 52 k-points): 9.0 min on 16 vCPUs (Intel Xeon)"}, {"method": "HSEsol", "program": "our DFT code", "values": {"volume": 11.09, "a": 14.997, "b": 26.173, "c": 4.691}, "vCPU_hours": 126, "longest_run": "Our DFT code, HSEsol single point (166 atoms, 4 k-points): 2.4 h on 32 vCPUs (AMD EPYC)"}, {"method": "PBE0", "program": "our DFT code", "values": {"volume": 11.37, "a": 15.126, "b": 26.397, "c": 4.726}, "vCPU_hours": 14, "longest_run": "Our DFT code, PBE0 single point with band energies (166 atoms, 4 k-points, bands at 1 k-point): 7.4 min on 32 vCPUs (Intel Xeon)"}, {"method": "r²SCAN0", "program": "our DFT code", "values": {"volume": 11.15, "a": 15.035, "b": 26.24, "c": 4.693}, "vCPU_hours": 16, "longest_run": "Our DFT code, r²SCAN single point with band energies (166 atoms, 8 k-points, bands at 52 k-points): 12 min on 16 vCPUs (Intel Xeon)"}, {"method": "r²SCANh", "program": "our DFT code", "values": {"volume": 11.27, "a": 15.085, "b": 26.324, "c": 4.709}, "vCPU_hours": 15, "longest_run": "Our DFT code, r²SCANh relaxation (166 atoms, 3 k-points, 5 steps): 9.7 min on 32 vCPUs (Intel Xeon)"}]}, "without_a_value": [{"methods": ["HSE06 in VASP"], "why": "Our set-up doesn't run it: That cell is over our size limit for HSE06, which counts the cell's volume and its electrons."}, {"methods": ["AM05 in VASP", "vdW-DF2 in VASP", "r²SCAN in VASP", "r²SCAN in ABINIT", "PBE in VASP", "SCAN in VASP", "revTPSS in VASP"], "why": "It gave no result. It was stopped before it finished."}, {"methods": ["BEEF-vdW in VASP"], "why": "It gave no result. VASP was stopped at our time limit for one cycle."}, {"methods": ["r²SCAN-L in VASP"], "why": "Our set-up doesn't run it."}, {"methods": ["OFR2 in VASP"], "why": "Our set-up doesn't run it."}]}